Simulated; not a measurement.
{"formula": "AgRh(SO4)2", "space_group": "C2/m", "property": "orbital make-up of the electronic states", "method": {"name": "r²SCAN, with Löwdin's projections of the states", "program": "our DFT code", "known_error": "In our tests on 61 crystals, our DFT code and VASP agreed within 0.05 eV on a centre and 1 point on a share nine times in ten, but another choice of orbitals often changes a share by 10 to 60% of itself, and typically moves a centre by 0.1 eV, or by 0.3 for an early metal's d and 0.7 for a metal's p."}, "notes": ["Our DFT code projects the states on free atoms' orbitals, made orthogonal by Löwdin's method, and our own script averages over energy, so counts and shares are approximate.", "A shell's centre is the mean energy of the middle 80% of its filled states, over all its element's atoms, and its marks are the means around their 10% and 90% points. Its count includes its share of the bonds, so a formally empty shell has one too.", "What a shell has below the lowest energy that is counted, as in the 2s bands of N, O and F, is left out, so its count can be short.", "Energies are from the valence-band top, and states are counted down to −12 eV. A shell may have gaps between its marks, so its centre is a mean and needn't be a level. Weight in a distant band can pull a mark far out, and the centre too.", "The shares of the highest filled and the lowest empty state are means over any states that are degenerate with them. Those within 0.3 eV can differ, since a flatter band nearby can outweigh that state.", "The rest of the states lies in shells that aren't named, such as most elements' outer s, or in no orbital, as between the atoms. Most metals' empty p shells aren't projected on, so their neighbours' counts and shares take in part of that weight.", "The remaining notes are on the crystal's structure and ground state.", "r²SCAN puts Cu's and Ag's filled d levels too high, so such a compound's gap is typically 0.8 to 1.5 eV too narrow, and can close."], "values": {"filled_shells": {"Ag 4d": {"electrons_per_atom": 9.9, "centre_eV": -1.07, "lower_mark_eV": -2.5, "upper_mark_eV": -0.5}, "Rh 4d": {"electrons_per_atom": 7.3, "centre_eV": -2.32, "lower_mark_eV": -7.2, "upper_mark_eV": -0.4}, "S 3p": {"electrons_per_atom": 1.2, "centre_eV": -7.66, "lower_mark_eV": -8.9, "upper_mark_eV": -4.0}, "O 2p": {"electrons_per_atom": 4.8, "centre_eV": -4.59, "lower_mark_eV": -8.7, "upper_mark_eV": -1.7}}, "shares_within_0.3_eV_of_the_valence_band_top_percent": {"O 2p": 36, "Rh 4d": 35, "Ag 4d": 26, "the rest": 2}, "shares_within_0.3_eV_of_the_conduction_band_bottom_percent": {"Rh 4d": 61, "O 2p": 22, "S 3p": 4, "Ag 4d": 1, "the rest": 12}, "shares_of_the_highest_filled_state_percent": {"O 2p": 36, "Ag 4d": 31, "Rh 4d": 30, "the rest": 3}, "shares_of_the_lowest_empty_state_percent": {"Rh 4d": 63, "O 2p": 20, "S 3p": 4, "the rest": 12}}, "structure": {"cell": {"a": 7.941, "b": 5.17, "c": 7.276, "beta": 93.01}, "sites": [["Ag", "2a", 0, 0, 0], ["Rh", "2c", 0, 0, 0.5], ["S", "4i", 0.3664, 0, 0.7134], ["O", "4i", 0.2534, 0, 0.5452], ["O", "4i", 0.2878, 0, 0.8874], ["O", "8j", 0.0211, 0.2646, 0.2943]], "relaxed_in": "r²SCAN", "starting_structure": "a calculated one from the Materials Project"}, "ground_state": {"method": "r²SCAN", "program": "our DFT code", "energy_above_hull_meV_per_atom": 0, "magnetic_order": "none"}, "run_times": {"this_property": ["Our DFT code, r²SCAN single point with density of states (12 atoms, 144 k-points, 1,352-point k-mesh for the density of states): 14 s on 16 vCPUs (AMD EPYC)."]}}